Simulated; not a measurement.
{"series": "The ions of MoCpBrₙ, in the gas", "what_changes": "the number of Br ligands, n", "about": "These values are gathered from the members' own records, and the series may have further members that aren't given here. A pair of members is compared in the methods that have both. The methods disagree on it if two put it in opposite orders, each by more than any stated margin, and it's otherwise too close to tell if one is within that margin. Signs are counted likewise. A percentage is null where the mean size is within the margin. Agreement between methods doesn't show that they're right.", "quantities": [{"quantity": "the vertical ionisation energy, in eV", "methods_and_checks": ["Single points in PySCF, in a triple-zeta basis with diffuse functions (quadruple zeta for CCSD(T)), on ωB97X-D3(BJ) structures, with a shared spin–orbit shift and, unless the value is vertical, zero-point energy. A member may never have been made. The check that follows covers only the members that are marked as within it. On 24 measured vertical ionisation energies of transition metals' compounds (d⁰ and d¹⁰ halides and oxides, metallocenes and two carbonyls), ωB97M-V is off by a mean of 0.22 eV (2.3%), which passes the limit of 5% that was set beforehand, as do its trends."], "members": [{"member": "MoCp", "note": "It's within the check.", "ωB97M-V": 6.14, "PBE0-D3(BJ)": 6.13, "r²SCAN-D4": 6.2, "B2GP-PLYP-D3(BJ)": 6.09, "CCSD(T)": 6.18}, {"member": "MoCpBr", "ωB97M-V": 6.78, "PBE0-D3(BJ)": 6.63, "r²SCAN-D4": 6.61, "B2GP-PLYP-D3(BJ)": 6.74, "CCSD(T)": 6.77}, {"member": "MoCpBr2", "ωB97M-V": 7.6, "PBE0-D3(BJ)": 7.42, "r²SCAN-D4": 7.25, "B2GP-PLYP-D3(BJ)": 7.28, "CCSD(T)": 7.44}], "agreement": {"margin": 0.05, "all methods": {"on_each_member's_sign": {"agree": 3, "disagree": 0}, "on_each_pair's_order": {"agree": 3, "disagree": 0}}, "PBE0-D3(BJ) against ωB97M-V": {"on_each_member's_sign": {"agree": 3, "disagree": 0}, "on_each_pair's_order": {"agree": 3, "disagree": 0}, "mean_difference": -0.113, "mean_absolute_difference_as_percent_of_the_mean_size": 1.7, "mean_absolute_difference_in_changes_between_members_as_percent_of_their_mean_size": 11.6}, "r²SCAN-D4 against ωB97M-V": {"on_each_member's_sign": {"agree": 3, "disagree": 0}, "on_each_pair's_order": {"agree": 3, "disagree": 0}, "mean_difference": -0.153, "mean_absolute_difference_as_percent_of_the_mean_size": 2.8, "mean_absolute_difference_in_changes_between_members_as_percent_of_their_mean_size": 28.1}, "B2GP-PLYP-D3(BJ) against ωB97M-V": {"on_each_member's_sign": {"agree": 3, "disagree": 0}, "on_each_pair's_order": {"agree": 3, "disagree": 0}, "mean_difference": -0.137, "mean_absolute_difference_as_percent_of_the_mean_size": 2.0, "mean_absolute_difference_in_changes_between_members_as_percent_of_their_mean_size": 19.2}, "CCSD(T) against ωB97M-V": {"on_each_member's_sign": {"agree": 3, "disagree": 0}, "on_each_pair's_order": {"agree": 3, "disagree": 0}, "mean_difference": -0.0433, "mean_absolute_difference_as_percent_of_the_mean_size": 1.0, "mean_absolute_difference_in_changes_between_members_as_percent_of_their_mean_size": 13.7}}}, {"quantity": "the adiabatic ionisation energy, in eV", "methods_and_checks": ["Single points in PySCF, in a triple-zeta basis with diffuse functions (quadruple zeta for CCSD(T)), on ωB97X-D3(BJ) structures, with a shared spin–orbit shift and, unless the value is vertical, zero-point energy. A member may never have been made. Each ion has the lowest form that any start reached. Other isomers weren't searched for, and may lie lower. The check that follows covers only the members that are marked as within it. On 23 measured adiabatic ionisation energies of transition metals' compounds (small oxides, carbonyls, Cp compounds and three monofluorides), ωB97M-V is off by a mean of 0.22 eV (2.9%), which passes the limit of 5% that was set beforehand, as do its trends."], "members": [{"member": "MoCp", "note": "It's within the check.", "ωB97M-V": 5.75, "PBE0-D3(BJ)": 5.79, "r²SCAN-D4": 5.93, "B2GP-PLYP-D3(BJ)": 5.63, "CCSD(T)": 5.77}, {"member": "MoCpBr", "ωB97M-V": 6.6, "PBE0-D3(BJ)": 6.46, "r²SCAN-D4": 6.42, "B2GP-PLYP-D3(BJ)": 6.54, "CCSD(T)": 6.58}, {"member": "MoCpBr2", "ωB97M-V": 7.34, "PBE0-D3(BJ)": 7.17, "r²SCAN-D4": 7.05, "B2GP-PLYP-D3(BJ)": 7.03, "CCSD(T)": 7.21}], "agreement": {"margin": 0.05, "all methods": {"on_each_member's_sign": {"agree": 3, "disagree": 0}, "on_each_pair's_order": {"agree": 3, "disagree": 0}}, "PBE0-D3(BJ) against ωB97M-V": {"on_each_member's_sign": {"agree": 3, "disagree": 0}, "on_each_pair's_order": {"agree": 3, "disagree": 0}, "mean_difference": -0.09, "mean_absolute_difference_as_percent_of_the_mean_size": 1.8, "mean_absolute_difference_in_changes_between_members_as_percent_of_their_mean_size": 13.2}, "r²SCAN-D4 against ωB97M-V": {"on_each_member's_sign": {"agree": 3, "disagree": 0}, "on_each_pair's_order": {"agree": 3, "disagree": 0}, "mean_difference": -0.0967, "mean_absolute_difference_as_percent_of_the_mean_size": 3.3, "mean_absolute_difference_in_changes_between_members_as_percent_of_their_mean_size": 29.6}, "B2GP-PLYP-D3(BJ) against ωB97M-V": {"on_each_member's_sign": {"agree": 3, "disagree": 0}, "on_each_pair's_order": {"agree": 3, "disagree": 0}, "mean_difference": -0.163, "mean_absolute_difference_as_percent_of_the_mean_size": 2.5, "mean_absolute_difference_in_changes_between_members_as_percent_of_their_mean_size": 15.7}, "CCSD(T) against ωB97M-V": {"on_each_member's_sign": {"agree": 3, "disagree": 0}, "on_each_pair's_order": {"agree": 3, "disagree": 0}, "mean_difference": -0.0433, "mean_absolute_difference_as_percent_of_the_mean_size": 0.9, "mean_absolute_difference_in_changes_between_members_as_percent_of_their_mean_size": 9.4}}}, {"quantity": "the adiabatic electron affinity, in eV", "methods_and_checks": ["Single points in PySCF, in a triple-zeta basis with diffuse functions (quadruple zeta for CCSD(T)), on ωB97X-D3(BJ) structures, with a shared spin–orbit shift and, unless the value is vertical, zero-point energy. A member may never have been made. Each ion has the lowest form that any start reached. Other isomers weren't searched for, and may lie lower. The check that follows covers only the members that are marked as within it. On 36 measured adiabatic electron affinities of transition metals' compounds (mostly oxides and carbonyls, with only two halides), ωB97M-V is off by a mean of 0.20 eV (9.8%), which passes the limit of 12% that was set beforehand, as do its trends."], "members": [{"member": "MoCp", "note": "It's within the check.", "ωB97M-V": 0.94, "PBE0-D3(BJ)": 0.97, "r²SCAN-D4": 1.06, "B2GP-PLYP-D3(BJ)": 0.95, "CCSD(T)": 1.12}, {"member": "MoCpBr", "ωB97M-V": 1.0, "PBE0-D3(BJ)": 0.81, "r²SCAN-D4": 0.81, "B2GP-PLYP-D3(BJ)": 1.06, "CCSD(T)": 1.09}, {"member": "MoCpBr2", "ωB97M-V": 1.91, "PBE0-D3(BJ)": 1.74, "r²SCAN-D4": 1.72, "B2GP-PLYP-D3(BJ)": 1.87, "CCSD(T)": 1.94}], "agreement": {"margin": 0.05, "all methods": {"on_each_member's_sign": {"agree": 3, "disagree": 0}, "on_each_pair's_order": {"agree": 2, "disagree": 1}}, "PBE0-D3(BJ) against ωB97M-V": {"on_each_member's_sign": {"agree": 3, "disagree": 0}, "on_each_pair's_order": {"agree": 2, "disagree": 1}, "mean_difference": -0.11, "mean_absolute_difference_as_percent_of_the_mean_size": 10.1, "mean_absolute_difference_in_changes_between_members_as_percent_of_their_mean_size": 22.7}, "r²SCAN-D4 against ωB97M-V": {"on_each_member's_sign": {"agree": 3, "disagree": 0}, "on_each_pair's_order": {"agree": 2, "disagree": 1}, "mean_difference": -0.0867, "mean_absolute_difference_as_percent_of_the_mean_size": 13.0, "mean_absolute_difference_in_changes_between_members_as_percent_of_their_mean_size": 32.0}, "B2GP-PLYP-D3(BJ) against ωB97M-V": {"on_each_member's_sign": {"agree": 3, "disagree": 0}, "on_each_pair's_order": {"agree": 3, "disagree": 0}, "mean_difference": 0.01, "mean_absolute_difference_as_percent_of_the_mean_size": 2.9, "mean_absolute_difference_in_changes_between_members_as_percent_of_their_mean_size": 10.3}, "CCSD(T) against ωB97M-V": {"on_each_member's_sign": {"agree": 3, "disagree": 0}, "on_each_pair's_order": {"agree": 2, "disagree": 0, "too_close_to_tell": 1}, "mean_difference": 0.1, "mean_absolute_difference_as_percent_of_the_mean_size": 7.8, "mean_absolute_difference_in_changes_between_members_as_percent_of_their_mean_size": 15.5}}}, {"quantity": "the peak of the total cross section for ionisation by electrons, in Å²", "methods_and_checks": ["The binary-encounter-Bethe (BEB) model, on PySCF's Hartree–Fock orbitals with its threshold moved to DFT's ionisation energy, or on G₀W₀'s levels from ωB97X-D3(BJ). Both have core potentials beyond Ne. On 1 measured peak cross section of a transition metal's compound, BEB on Hartree–Fock's levels is off by 0.30 Å² (2.0%), but that is too few to judge."], "members": [{"member": "MoCp", "BEB on Hartree–Fock's levels": 16.8, "BEB on G₀W₀'s levels": 20.1}, {"member": "MoCpBr", "BEB on Hartree–Fock's levels": 19.7, "BEB on G₀W₀'s levels": 22.9}, {"member": "MoCpBr2", "BEB on Hartree–Fock's levels": 22.6, "BEB on G₀W₀'s levels": 26.3}], "agreement": {"BEB on G₀W₀'s levels against BEB on Hartree–Fock's levels": {"on_each_member's_sign": {"agree": 3, "disagree": 0}, "on_each_pair's_order": {"agree": 3, "disagree": 0}, "mean_difference": 3.4, "mean_absolute_difference_as_percent_of_the_mean_size": 17.3, "mean_absolute_difference_in_changes_between_members_as_percent_of_their_mean_size": 8.6}}}, {"quantity": "the mean static electronic polarisability, in Å³", "methods_and_checks": ["ωB97M-V without its VV10 term, in PySCF, with all electrons in x2c-TZVPPall and diffuse functions. The polarisability is the electronic part alone, from the dipole in small static fields. The check that follows covers only the members that are marked as within it. On 16 measured polarisabilities (of hydrides, halides, three metallocenes and OsO4), ωB97M-V is off by a mean of 0.31 Å³ (3.6%), which passes the limit of 6% that was set beforehand, as do its trends."], "members": [{"member": "MoCp", "note": "It has no value, since the dipole didn't change linearly with the field."}, {"member": "MoCpBr", "ωB97M-V": 16.5}, {"member": "MoCpBr2", "ωB97M-V": 20.3}]}]}